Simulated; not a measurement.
{"subject": "A step of wet etching: the Si–O bond of Si(OSiH₃)F₂–OSiH₃, attacked in water by water, with 4 further water molecules", "context": "The cluster is a free molecule that stands for one site of SiO₂, with no lattice to hold it. The etchant is met in rinses and every aqueous bath. Clusters and etchants are crossed systematically, so this needn't be a workable etch, and one step's rate isn't a film's etch rate.", "cluster_smiles": "F[Si:1](F)(O[SiH3])[O:2][SiH3]", "etchant_smiles": "[OH2:3]", "numbered_atoms": "1 is the centre, 2 leaves it, and 3 or an atom like it attacks. Protons on N, O, S and halogens are free to move, so the names are of the starting forms.", "total_charge": 0, "method": {"search": "A learned potential (OrbMol-v2), with a correction for the solvent that we fitted to DFT, searched at random for the complexes, intermediates and saddles, with protons passing directly or by way of the other molecules. It kept only paths on which the named etchant breaks the named bond, though a water may bind the centre too, and which leave the cluster's other bonds whole. So an attack by another of the molecules, on another bond or on a capping group may be faster. Most of that search ran on a quicker network that we taught to copy the potential, which then refined the lowest. All structures are closed shells, so no path by way of radicals, or of the solid's own electrons and holes, was searched.", "structures_and_vibrations": "B3LYP-D4 in PySCF, in a C-PCM continuum of water with SMD's radii (but at least 2 Å for metals), then converged the lowest candidates, followed each saddle downhill to both its ends by relaxations in short steps, and gave the vibrations, by differences of its forces. Its basis is def2-SVP on H to F, and def2-TZVP on heavier atoms without the main groups' f functions, with diffuse functions on N, chalcogens and halogens. Every structure, vibration and energy here is from DFT or beyond. ", "energies": "Final energies are single points by PySCF, in the def2-TZVPD basis with density fitting, in SMD's continuum of water at 25 °C, with SMD18's radii for Br and I and at least 2 Å for each metal. Elements past Kr have def2's scalar-relativistic core potentials, and there is no other relativity, no spin–orbit coupling and no counterpoise correction. The second continuum is C-PCM, with 1.2 times the van der Waals radii (1.32 Å for H, and at least 2.4 Å for metals) and no surface tensions. The values in a vacuum are on the same structures. There most ions with two or more negative charges don't bind their last electrons, which only the basis holds in. CCSD(T) is a composite estimate of its basis limit in a vacuum, with ωB97M-V's solvation energy added: Hartree–Fock in quadruple zeta, MP2's correlation extrapolated from triple and quadruple zeta (both by PySCF), and Psi4's DLPNO-CCSD(T) less its local MP2 in triple zeta, with its normal cut-offs, but for a tight one on pairs and looser ones on triples. The bases are jun-cc-pV(n+d)Z for H, B to F and Al to Cl, cc-pwCVnZ for the d block, and aug-cc-pwCVnZ less its highest diffuse shell for the heavier p block, with core potentials from Cu on. The d block's outer cores and the heavier p block's d shells are correlated, and other cores are frozen. On 14 small reactions of ours, the local approximation was 0.014 eV (0.6% of their mean size) from canonical CCSD(T) on average, and at most 0.04 eV (3%), and bound every complex a little too weakly.", "charges_and_bond_orders": "Charges, Wiberg's bond orders (both in intrinsic atomic orbitals) and frontier levels are ωB97M-V's in SMD. Atoms are numbered by their lines in that point's own structure, and angles are in degrees.", "free_energies": "A free energy adds to each method's energy the zero-point and thermal terms of a rigid rotor and harmonic oscillator, with Grimme's free-rotor entropy for soft modes, at 1 mol/L. Each state is the lowest arrangement that was found for it, with no symmetry number or entropy of conformers, so values are for one bond. Changes of conformer and of hydrogen bonds, the moves of protons away from an intermediate's centre or within the reactants' and products' complexes, and a metal's uptake of water are all taken to be fast.", "barriers_and_rates": "The barrier is the largest rise in free energy along the path, from the separate reactants, their complex, or any intermediate that is reached before that rise's top. B3LYP-D4, with estimated thermal terms, judges which minima off the path are so reached. But where such a minimum seemed deep enough to raise the barrier, and its way in lay within about 30 kJ/mol of that top, ωB97M-V at 25 °C settles it for all methods. Every method's barrier is along the path that is lowest by ωB97M-V, which needn't be its own lowest. Rates are Eyring's, with no tunnelling or recrossing. The continuum is that of pure water at 25 °C at every temperature, which is a rough stand-in for a hot or concentrated bath, and its own entropy is counted in the energy. Bringing molecules together costs a gas's entropy here, so a barrier from the separate reactants probably grows too fast with temperature, by roughly 15 kJ/mol in 100 K, and these rates give no reliable activation energy."}, "known_errors": "These calculations missed their check against measurements, in every method. On 31 measured rates of molecules in water, ωB97M-V's barriers are 13 kJ/mol (17%) off on average, which is over a hundredfold in rate. It orders 49 of 53 clearly different pairs of molecules' rates rightly, but its differences are about as far off as the measured ones are large. Against 19 etch rates of Si, Ge and their compounds, each taken as one site's barrier, it's 27 kJ/mol (30%) off, and orders only 16 of 21 clear pairs rightly, so it doesn't predict selectivities. Its 22 activation energies are 30 kJ/mol (51%) too low on average. No molecule tested an oxidation, fluoride's attack on Si, or any bond of Si or Ge but Si–O, and nothing tested HfO₂, ZrO₂, a low-k film or any III–V compound but AlN. For Si–O bonds, ωB97M-V's barriers are 13 kJ/mol (19%) too high on average for four methylsiloxanes with H₃O⁺ and OH⁻, but 30 (30%) too low against six etch rates of silica. In our own tests, three new searches in place of the one, with an earlier and less thorough way of following them up, moved 102 barriers by 4 kJ/mol (6%) on average, 13 of them by over 10, and by at most 26. Converging and vibrating the structures again in a triple-zeta basis on every atom moved 21 smaller cases' barriers by 1.2 kJ/mol (1.4%) on average, and by at most 4. The forces leave out the grid's response. Adding it, on a finer grid, moved 34 structures' free energies by 0.3 kJ/mol on average (0.4% of a typical barrier), and by at most 3.", "separate_reactants": {"about": "The zero of every level is the cluster alone at 1 mol/L, and the etchant together with its waters at 11.1 mol/L, which is pure water's 55.3 shared among such clusters, each in the continuum.", "cluster": {"centre": "Si2", "centre's_charge": 2.09, "centre's_neighbours": [{"atoms": "Si2–O6", "group": "O(Si), which leaves", "length_ang": 1.59, "bond_order": 0.78, "charge": -1.02, "hydrogen_bonds_accepted": 0}, {"atoms": "Si2–F1", "group": "F", "length_ang": 1.597, "bond_order": 0.64, "charge": -0.58, "hydrogen_bonds_accepted": 0, "angle_from_the_leaving_atom": 109}, {"atoms": "Si2–F3", "group": "F", "length_ang": 1.596, "bond_order": 0.64, "charge": -0.58, "hydrogen_bonds_accepted": 0, "angle_from_the_leaving_atom": 109}, {"atoms": "Si2–O4", "group": "O(Si)", "length_ang": 1.589, "bond_order": 0.78, "charge": -1.02, "hydrogen_bonds_accepted": 0, "angle_from_the_leaving_atom": 115}], "highest_filled_eV": -11.351, "lowest_empty_eV": 0.655, "imaginary_modes_counted_as_real_per_cm": ["36i"]}, "etchant_with_its_waters": {"molecules": "5 H₂O", "highest_filled_eV": -11.423, "imaginary_modes_counted_as_real_per_cm": ["6i"]}}, "mechanism": "associative: the centre takes a new group, and the bond breaks afterwards", "lowest_path_found": [{"point": "the reactants' complex", "molecules": "Si₃H₆O₂F₂ + 5 H₂O", "free_energy_at_25_C_kJ_per_mol": {"ωB97M-V": 26.6, "PBE0-D3(BJ)": 30.1, "r²SCAN-D4": 24.9, "LC-ωPBE-D3(BJ)": 30.0, "ωB97M-V in C-PCM": 33.5}, "energy_without_thermal_terms_by_ωB97M-V_kJ_per_mol": -33.2, "centre": "Si2", "centre's_charge": 2.06, "centre's_neighbours": [{"atoms": "Si2–O6", "group": "O(Si), which leaves", "length_ang": 1.593, "bond_order": 0.77, "charge": -1.01, "hydrogen_bonds_accepted": 0}, {"atoms": "Si2–F1", "group": "F", "length_ang": 1.595, "bond_order": 0.64, "charge": -0.57, "hydrogen_bonds_accepted": 0, "angle_from_the_leaving_atom": 112}, {"atoms": "Si2–F3", "group": "F", "length_ang": 1.602, "bond_order": 0.63, "charge": -0.58, "hydrogen_bonds_accepted": 0, "angle_from_the_leaving_atom": 107}, {"atoms": "Si2–O4", "group": "O(Si)", "length_ang": 1.593, "bond_order": 0.77, "charge": -1.01, "hydrogen_bonds_accepted": 0, "angle_from_the_leaving_atom": 116}]}, {"point": "saddle 1", "what": "Between the two ends of its descents, Si2–O8 forms.", "unstable_mode_per_cm": "158i", "that_mode_mostly_changes": ["Si2–O8"], "free_energy_at_25_C_kJ_per_mol": {"ωB97M-V": 42.3, "PBE0-D3(BJ)": 50.3, "r²SCAN-D4": 42.5, "LC-ωPBE-D3(BJ)": 49.1, "ωB97M-V in C-PCM": 48.0}, "energy_without_thermal_terms_by_ωB97M-V_kJ_per_mol": -25.3, "centre": "Si2", "centre's_charge": 2.01, "centre's_neighbours": [{"atoms": "Si2–O6", "group": "O(Si), which leaves", "length_ang": 1.609, "bond_order": 0.76, "charge": -1.01, "hydrogen_bonds_accepted": 0}, {"atoms": "Si2–F1", "group": "F", "length_ang": 1.604, "bond_order": 0.64, "charge": -0.57, "hydrogen_bonds_accepted": 0, "angle_from_the_leaving_atom": 119}, {"atoms": "Si2–F3", "group": "F", "length_ang": 1.634, "bond_order": 0.59, "charge": -0.6, "hydrogen_bonds_accepted": 0, "angle_from_the_leaving_atom": 99}, {"atoms": "Si2–O4", "group": "O(Si)", "length_ang": 1.623, "bond_order": 0.72, "charge": -1.01, "hydrogen_bonds_accepted": 1, "angle_from_the_leaving_atom": 120}, {"atoms": "Si2–O8", "group": "OH₂", "length_ang": 2.338, "bond_order": 0.2, "charge": -0.75, "hydrogen_bonds_accepted": 0, "angle_from_the_leaving_atom": 82}]}, {"point": "intermediate 1", "what": "an adduct", "molecules": "Si₃H₈O₃F₂ + 4 H₂O", "free_energy_at_25_C_kJ_per_mol": {"ωB97M-V": 30.0, "PBE0-D3(BJ)": 32.2, "r²SCAN-D4": 23.7, "LC-ωPBE-D3(BJ)": 31.4, "ωB97M-V in C-PCM": 37.4}, "energy_without_thermal_terms_by_ωB97M-V_kJ_per_mol": -41.7, "centre": "Si2", "centre's_charge": 1.97, "centre's_neighbours": [{"atoms": "Si2–O6", "group": "O(Si), which leaves", "length_ang": 1.643, "bond_order": 0.71, "charge": -1.02, "hydrogen_bonds_accepted": 0}, {"atoms": "Si2–F1", "group": "F", "length_ang": 1.632, "bond_order": 0.6, "charge": -0.59, "hydrogen_bonds_accepted": 0, "angle_from_the_leaving_atom": 123}, {"atoms": "Si2–F3", "group": "F", "length_ang": 1.703, "bond_order": 0.51, "charge": -0.62, "hydrogen_bonds_accepted": 0, "angle_from_the_leaving_atom": 93}, {"atoms": "Si2–O4", "group": "O(Si)", "length_ang": 1.664, "bond_order": 0.67, "charge": -1.01, "hydrogen_bonds_accepted": 1, "angle_from_the_leaving_atom": 120}, {"atoms": "Si2–O11", "group": "OH₂", "length_ang": 1.834, "bond_order": 0.45, "charge": -0.72, "hydrogen_bonds_accepted": 0, "angle_from_the_leaving_atom": 88}]}, {"point": "saddle 2", "what": "Between the two ends of its descents, H23 moves from O10 to O8.", "unstable_mode_per_cm": "473i", "that_mode_mostly_changes": ["O10–H23", "O8–H23"], "free_energy_at_25_C_kJ_per_mol": {"ωB97M-V": 33.8, "PBE0-D3(BJ)": 34.5, "r²SCAN-D4": 21.1, "LC-ωPBE-D3(BJ)": 33.6, "ωB97M-V in C-PCM": 46.2}, "energy_without_thermal_terms_by_ωB97M-V_kJ_per_mol": -32.0, "centre": "Si2", "centre's_charge": 1.95, "centre's_neighbours": [{"atoms": "Si2–O6", "group": "O(Si), which leaves", "length_ang": 1.658, "bond_order": 0.7, "charge": -1.01, "hydrogen_bonds_accepted": 0}, {"atoms": "Si2–F1", "group": "F", "length_ang": 1.726, "bond_order": 0.47, "charge": -0.63, "hydrogen_bonds_accepted": 0, "angle_from_the_leaving_atom": 91}, {"atoms": "Si2–F3", "group": "F", "length_ang": 1.691, "bond_order": 0.51, "charge": -0.65, "hydrogen_bonds_accepted": 0, "angle_from_the_leaving_atom": 91}, {"atoms": "Si2–O4", "group": "O(Si)", "length_ang": 1.674, "bond_order": 0.66, "charge": -1.01, "hydrogen_bonds_accepted": 1, "angle_from_the_leaving_atom": 121}, {"atoms": "Si2–O10", "group": "OH", "length_ang": 1.711, "bond_order": 0.61, "charge": -0.79, "hydrogen_bonds_accepted": 1, "angle_from_the_leaving_atom": 123}], "other_changing_bonds": [{"atoms": "O8–H23", "length_ang": 1.188, "bond_order": 0.44}, {"atoms": "O10–H23", "length_ang": 1.227, "bond_order": 0.39}]}, {"point": "intermediate 2", "what": "an adduct", "molecules": "Si₃H₇O₃F₂⁻ + H₃O⁺ + 3 H₂O", "free_energy_at_25_C_kJ_per_mol": {"ωB97M-V": 27.6, "PBE0-D3(BJ)": 28.8, "r²SCAN-D4": 16.3, "LC-ωPBE-D3(BJ)": 29.1, "ωB97M-V in C-PCM": 42.1}, "energy_without_thermal_terms_by_ωB97M-V_kJ_per_mol": -47.0, "centre": "Si2", "centre's_charge": 1.94, "centre's_neighbours": [{"atoms": "Si2–O6", "group": "O(Si), which leaves", "length_ang": 1.661, "bond_order": 0.69, "charge": -1.02, "hydrogen_bonds_accepted": 0}, {"atoms": "Si2–F1", "group": "F", "length_ang": 1.73, "bond_order": 0.46, "charge": -0.61, "hydrogen_bonds_accepted": 1, "angle_from_the_leaving_atom": 91}, {"atoms": "Si2–F3", "group": "F", "length_ang": 1.719, "bond_order": 0.49, "charge": -0.64, "hydrogen_bonds_accepted": 0, "angle_from_the_leaving_atom": 90}, {"atoms": "Si2–O4", "group": "O(Si)", "length_ang": 1.678, "bond_order": 0.65, "charge": -1.0, "hydrogen_bonds_accepted": 1, "angle_from_the_leaving_atom": 119}, {"atoms": "Si2–O10", "group": "OH", "length_ang": 1.681, "bond_order": 0.69, "charge": -0.87, "hydrogen_bonds_accepted": 1, "angle_from_the_leaving_atom": 122}]}, {"point": "saddle 3", "what": "Between the two ends of its descents, H19 moves from O8 to O10 and H23 moves from O10 to O6.", "unstable_mode_per_cm": "538i", "that_mode_mostly_changes": ["O6–H23", "O10–H23"], "free_energy_at_25_C_kJ_per_mol": {"ωB97M-V": 45.2, "PBE0-D3(BJ)": 44.5, "r²SCAN-D4": 33.7, "LC-ωPBE-D3(BJ)": 44.0, "ωB97M-V in C-PCM": 55.1}, "energy_without_thermal_terms_by_ωB97M-V_kJ_per_mol": -19.1, "centre": "Si2", "centre's_charge": 1.96, "centre's_neighbours": [{"atoms": "Si2–O6", "group": "O(Si), which leaves", "length_ang": 1.842, "bond_order": 0.44, "charge": -0.92, "hydrogen_bonds_accepted": 1}, {"atoms": "Si2–F1", "group": "F", "length_ang": 1.693, "bond_order": 0.52, "charge": -0.63, "hydrogen_bonds_accepted": 0, "angle_from_the_leaving_atom": 177}, {"atoms": "Si2–F3", "group": "F", "length_ang": 1.638, "bond_order": 0.59, "charge": -0.6, "hydrogen_bonds_accepted": 0, "angle_from_the_leaving_atom": 87}, {"atoms": "Si2–O4", "group": "O(Si)", "length_ang": 1.654, "bond_order": 0.67, "charge": -1.01, "hydrogen_bonds_accepted": 0, "angle_from_the_leaving_atom": 87}, {"atoms": "Si2–O9", "group": "OH", "length_ang": 1.655, "bond_order": 0.72, "charge": -0.9, "hydrogen_bonds_accepted": 1, "angle_from_the_leaving_atom": 92}], "other_changing_bonds": [{"atoms": "O6–H23", "length_ang": 1.21, "bond_order": 0.41}, {"atoms": "O8–H19", "length_ang": 1.555, "bond_order": 0.18}, {"atoms": "O10–H19", "length_ang": 1.026, "bond_order": 0.66}, {"atoms": "O10–H23", "length_ang": 1.204, "bond_order": 0.42}]}, {"point": "intermediate 3", "what": "an adduct", "molecules": "Si₃H₈O₃F₂ + 4 H₂O", "free_energy_at_25_C_kJ_per_mol": {"ωB97M-V": 44.5, "PBE0-D3(BJ)": 47.1, "r²SCAN-D4": 38.9, "LC-ωPBE-D3(BJ)": 45.8, "ωB97M-V in C-PCM": 50.5}, "energy_without_thermal_terms_by_ωB97M-V_kJ_per_mol": -27.5, "centre": "Si2", "centre's_charge": 1.97, "centre's_neighbours": [{"atoms": "Si2–O6", "group": "OH(Si), which leaves", "length_ang": 1.922, "bond_order": 0.38, "charge": -0.85, "hydrogen_bonds_accepted": 0}, {"atoms": "Si2–F1", "group": "F", "length_ang": 1.676, "bond_order": 0.54, "charge": -0.62, "hydrogen_bonds_accepted": 0, "angle_from_the_leaving_atom": 176}, {"atoms": "Si2–F3", "group": "F", "length_ang": 1.63, "bond_order": 0.6, "charge": -0.59, "hydrogen_bonds_accepted": 0, "angle_from_the_leaving_atom": 86}, {"atoms": "Si2–O4", "group": "O(Si)", "length_ang": 1.646, "bond_order": 0.68, "charge": -1.01, "hydrogen_bonds_accepted": 0, "angle_from_the_leaving_atom": 84}, {"atoms": "Si2–O9", "group": "OH", "length_ang": 1.641, "bond_order": 0.75, "charge": -0.9, "hydrogen_bonds_accepted": 1, "angle_from_the_leaving_atom": 91}]}, {"point": "saddle 4", "what": "Between the two ends of its descents, Si2–O6 breaks.", "unstable_mode_per_cm": "149i", "that_mode_mostly_changes": ["Si2–O6"], "free_energy_at_25_C_kJ_per_mol": {"ωB97M-V": 45.3, "PBE0-D3(BJ)": 49.6, "r²SCAN-D4": 41.5, "LC-ωPBE-D3(BJ)": 50.2, "ωB97M-V in C-PCM": 49.3}, "energy_without_thermal_terms_by_ωB97M-V_kJ_per_mol": -20.4, "centre": "Si2", "centre's_charge": 2.0, "centre's_neighbours": [{"atoms": "Si2–O6", "group": "OH(Si), which leaves", "length_ang": 2.285, "bond_order": 0.2, "charge": -0.88, "hydrogen_bonds_accepted": 0}, {"atoms": "Si2–F1", "group": "F", "length_ang": 1.639, "bond_order": 0.58, "charge": -0.61, "hydrogen_bonds_accepted": 0, "angle_from_the_leaving_atom": 176}, {"atoms": "Si2–F3", "group": "F", "length_ang": 1.609, "bond_order": 0.62, "charge": -0.58, "hydrogen_bonds_accepted": 0, "angle_from_the_leaving_atom": 80}, {"atoms": "Si2–O4", "group": "O(Si)", "length_ang": 1.619, "bond_order": 0.72, "charge": -1.01, "hydrogen_bonds_accepted": 0, "angle_from_the_leaving_atom": 80}, {"atoms": "Si2–O9", "group": "OH", "length_ang": 1.617, "bond_order": 0.79, "charge": -0.9, "hydrogen_bonds_accepted": 1, "angle_from_the_leaving_atom": 85}]}, {"point": "the products' complex", "molecules": "Si₂H₄O₂F₂ + SiH₄O + 4 H₂O", "free_energy_at_25_C_kJ_per_mol": {"ωB97M-V": 33.8, "PBE0-D3(BJ)": 30.9, "r²SCAN-D4": 24.7, "LC-ωPBE-D3(BJ)": 35.6, "ωB97M-V in C-PCM": 37.9}, "energy_without_thermal_terms_by_ωB97M-V_kJ_per_mol": -30.0, "centre": "Si2", "centre's_charge": 2.06, "centre's_neighbours": [{"atoms": "Si2–O6", "group": "OH(Si), which leaves", "length_ang": 3.553, "bond_order": 0, "charge": -0.9, "hydrogen_bonds_accepted": 1}, {"atoms": "Si2–F1", "group": "F", "length_ang": 1.6, "bond_order": 0.64, "charge": -0.58, "hydrogen_bonds_accepted": 0}, {"atoms": "Si2–F3", "group": "F", "length_ang": 1.6, "bond_order": 0.64, "charge": -0.57, "hydrogen_bonds_accepted": 0}, {"atoms": "Si2–O4", "group": "O(Si)", "length_ang": 1.589, "bond_order": 0.77, "charge": -1.02, "hydrogen_bonds_accepted": 0}, {"atoms": "Si2–O8", "group": "OH", "length_ang": 1.601, "bond_order": 0.82, "charge": -0.93, "hydrogen_bonds_accepted": 1}]}], "barrier": {"at_25_C_kJ_per_mol": {"ωB97M-V": 45.3, "PBE0-D3(BJ)": 50.3, "r²SCAN-D4": 42.5, "LC-ωPBE-D3(BJ)": 50.2, "ωB97M-V in C-PCM": 55.1}, "range_over_the_methods_kJ_per_mol": 12.6, "that_range_as_percent_of_ωB97M-V's_barrier": 28, "by_ωB97M-V_it_runs": "from the separate reactants to saddle 4", "its_parts_by_ωB97M-V_kJ_per_mol": {"energy_in_a_vacuum": -18.4, "the_continuum": -2.0, "zero_point_energy": 8.4, "thermal_enthalpy": -3.5, "minus_T_times_entropy": 60.8}, "the_same_rise_by_the_structures'_B3LYP-D4_kJ_per_mol": 49.9}, "rates": [{"celsius": 25, "barrier_by_ωB97M-V_kJ_per_mol": 45.3, "log10_of_the_rate_per_second_in_pure_water": {"ωB97M-V": 4.9, "PBE0-D3(BJ)": 4.0, "r²SCAN-D4": 5.3, "LC-ωPBE-D3(BJ)": 4.0, "ωB97M-V in C-PCM": 3.1}}, {"celsius": 80, "barrier_by_ωB97M-V_kJ_per_mol": 57.1, "log10_of_the_rate_per_second_in_pure_water": {"ωB97M-V": 4.4, "PBE0-D3(BJ)": 3.9, "r²SCAN-D4": 5.0, "LC-ωPBE-D3(BJ)": 3.8, "ωB97M-V in C-PCM": 3.0}}, {"celsius": 160, "barrier_by_ωB97M-V_kJ_per_mol": 74.2, "log10_of_the_rate_per_second_in_pure_water": {"ωB97M-V": 4.0, "PBE0-D3(BJ)": 3.7, "r²SCAN-D4": 4.7, "LC-ωPBE-D3(BJ)": 3.6, "ωB97M-V in C-PCM": 2.8}}], "another_path": {"mechanism": "associative: the centre takes a new group, and the bond breaks afterwards", "points": ["the reactants' complex", "saddle 1", "intermediate 1", "saddle 2", "intermediate 2", {"point": "saddle 5", "what": "Between the two ends of its descents, Si2–O6 breaks and H25 moves from O11 to O6.", "unstable_mode_per_cm": "591i", "that_mode_mostly_changes": ["O11–H25", "O6–H25"], "free_energy_at_25_C_kJ_per_mol": {"ωB97M-V": 52.0, "PBE0-D3(BJ)": 53.3, "r²SCAN-D4": 43.0, "LC-ωPBE-D3(BJ)": 50.5, "ωB97M-V in C-PCM": 68.0}, "energy_without_thermal_terms_by_ωB97M-V_kJ_per_mol": -8.4, "centre": "Si2", "centre's_charge": 1.96, "centre's_neighbours": [{"atoms": "Si2–O6", "group": "OH(Si), which leaves", "length_ang": 1.895, "bond_order": 0.41, "charge": -0.91, "hydrogen_bonds_accepted": 0}, {"atoms": "Si2–F1", "group": "F", "length_ang": 1.679, "bond_order": 0.53, "charge": -0.64, "hydrogen_bonds_accepted": 0, "angle_from_the_leaving_atom": 175}, {"atoms": "Si2–F3", "group": "F", "length_ang": 1.643, "bond_order": 0.58, "charge": -0.59, "hydrogen_bonds_accepted": 0, "angle_from_the_leaving_atom": 85}, {"atoms": "Si2–O4", "group": "O(Si)", "length_ang": 1.661, "bond_order": 0.66, "charge": -1.02, "hydrogen_bonds_accepted": 1, "angle_from_the_leaving_atom": 89}, {"atoms": "Si2–O8", "group": "OH", "length_ang": 1.64, "bond_order": 0.77, "charge": -0.92, "hydrogen_bonds_accepted": 0, "angle_from_the_leaving_atom": 91}], "other_changing_bonds": [{"atoms": "O6–H25", "length_ang": 1.199, "bond_order": 0.42}, {"atoms": "O11–H25", "length_ang": 1.22, "bond_order": 0.41}]}, "the products' complex"], "barrier_at_25_C_kJ_per_mol": {"ωB97M-V": 52.0, "PBE0-D3(BJ)": 53.3, "r²SCAN-D4": 43.0, "LC-ωPBE-D3(BJ)": 50.5, "ωB97M-V in C-PCM": 68.0}}, "net_reaction": {"about": "That bond's reaction with the neutral reagent, between separate molecules in the continuum with no explicit water, each at 1 mol/L but for water, which is pure. Against eight measured equilibria, ωB97M-V's net reactions are 28 kJ/mol (109%) too favourable for the four in which HF replaces a borate's OH, and 6 (47%) off on average for the rest.", "smiles": "F[Si](F)(O[SiH3])O[SiH3] + O >> O[SiH3] + O[Si](F)(F)O[SiH3]", "free_energy_at_25_C_kJ_per_mol": {"ωB97M-V": 6.5, "PBE0-D3(BJ)": 7.6, "r²SCAN-D4": 5.5, "LC-ωPBE-D3(BJ)": 9.4, "CCSD(T)": 9.1, "ωB97M-V in C-PCM": 7.0}, "energy_without_thermal_terms_by_ωB97M-V_kJ_per_mol": 17.1}, "other_saddles_or_held_points": {"about": "These are the structures' own B3LYP-D4 energies, with no thermal terms, above the reactants' complex. None is on the paths above.", "list": [{"between": ["intermediate 2", "an adduct"], "is_a_saddle": true, "energy_kJ_per_mol": 13.2, "changing_bonds_ang": ["O–H 1.15", "O–H 1.28"]}]}, "starts_in_the_search": 9849, "series": ["Si–OSiH₃, with F or OSiH₃ on the centre, in which what changes is the number of OSiH₃ groups on the centre", "Si(OSiH₃)–OSiH₃, with OH or F on the centre, in which what changes is the number of F groups on the centre", "Si(OSiH₃)F₂–OSiH₃ with each etchant"], "structures_ang": {"the separate cluster": ["F 0.261 2.665 0.626", "Si -0.542 1.388 0.104", "F -1.991 1.951 -0.260", "O 0.155 0.840 -1.214", "Si 0.895 -0.224 -2.245", "O -0.681 0.331 1.283", "Si -0.407 -1.057 2.145", "H 0.279 -0.064 -3.579", "H 0.693 -1.600 -1.737", "H 2.336 0.105 -2.293", "H 0.588 -1.880 1.422", "H 0.105 -0.674 3.479", "H -1.691 -1.781 2.269"], "the reactants' complex": ["F -0.796 -1.320 0.571", "Si -1.597 -1.095 -0.789", "F -2.669 -2.285 -0.780", "O -0.651 -1.327 -2.051", "Si 0.319 -0.775 -3.275", "O -2.421 0.268 -0.764", "Si -2.584 1.895 -1.022", "O 0.546 1.073 -0.482", "O -0.041 1.745 2.105", "O 1.983 -2.070 2.183", "O 2.641 -0.589 -0.011", "O 0.191 -0.545 3.566", "H 1.732 -0.847 -2.846", "H -0.053 0.612 -3.624", "H 0.098 -1.669 -4.433", "H -2.210 2.623 0.210", "H -1.734 2.315 -2.156", "H -4.009 2.136 -1.338", "H 0.873 1.816 -1.010", "H 1.335 0.488 -0.338", "H -0.938 2.109 2.112", "H 0.144 1.540 1.153", "H 2.746 -2.234 2.756", "H 2.420 -1.151 0.776", "H 2.728 -1.209 -0.750", "H 0.090 0.304 3.062", "H 1.360 -1.525 2.730", "H 0.497 -0.282 4.447"], "saddle 1": ["F -1.310 0.732 2.243", "Si 0.192 1.053 1.781", "F 0.837 1.175 3.277", "O 1.005 -0.227 1.203", "Si 2.551 -0.681 0.786", "O 0.532 2.526 1.228", "Si 0.304 3.593 -0.020", "O -0.933 0.905 -0.264", "O 0.105 -2.855 -1.865", "O -3.067 -0.880 0.008", "O -0.856 -2.461 0.671", "O 0.653 -0.193 -2.173", "H 3.166 0.379 -0.044", "H 2.446 -1.948 0.036", "H 3.348 -0.879 2.019", "H -1.124 3.961 -0.137", "H 1.097 4.794 0.330", "H 0.805 3.026 -1.291", "H -1.717 0.318 -0.193", "H -0.368 0.507 -0.976", "H 0.903 -3.402 -1.812", "H -0.232 -2.800 -0.934", "H -3.730 -0.685 0.689", "H -3.575 -1.120 -0.783", "H -1.688 -1.975 0.479", "H -0.236 -1.760 0.942", "H 0.399 0.068 -3.071", "H 0.492 -1.170 -2.132"], "intermediate 1": ["F 1.790 -0.077 -2.267", "Si 1.128 -0.734 -0.927", "F 1.108 -2.252 -1.698", "O -0.531 -0.682 -0.821", "Si -1.691 -1.629 -1.554", "O 2.015 -1.292 0.339", "Si 2.531 -2.768 0.870", "O -2.303 2.984 0.071", "O 0.014 2.887 -1.335", "O -1.697 0.643 1.381", "O 1.275 0.941 -0.193", "O 0.777 1.222 2.354", "H -1.507 -1.631 -3.022", "H -1.658 -3.012 -1.029", "H -2.989 -1.004 -1.212", "H 1.387 -3.696 1.033", "H 3.517 -3.353 -0.070", "H 3.178 -2.547 2.184", "H -0.861 2.968 -0.867", "H -2.316 3.722 0.700", "H 0.780 1.703 -0.655", "H -0.204 2.680 -2.257", "H -2.178 2.175 0.623", "H -1.315 0.141 0.627", "H 1.143 1.031 0.806", "H -2.384 0.073 1.759", "H -0.174 0.980 2.254", "H 1.166 0.526 2.906"], "saddle 2": ["F -0.031 -1.709 -0.836", "Si 0.208 -0.057 -1.276", "F 0.336 1.580 -1.677", "O 1.504 0.066 -0.224", "Si 2.399 -1.090 0.557", "O 0.434 -0.491 -2.860", "Si 0.491 -1.928 -3.668", "O -2.153 -0.989 1.286", "O -0.656 0.072 3.113", "O -1.341 0.249 -0.619", "O -1.778 2.662 0.389", "O 0.615 2.021 1.643", "H 1.612 -1.769 1.612", "H 3.535 -0.377 1.188", "H 2.921 -2.090 -0.404", "H 0.776 -1.607 -5.087", "H 1.570 -2.801 -3.147", "H -0.805 -2.645 -3.590", "H -1.618 -0.588 2.056", "H -3.087 -0.768 1.443", "H -0.181 0.814 2.663", "H -1.143 0.481 3.845", "H -1.780 -0.417 0.314", "H -0.924 2.637 0.879", "H -1.552 1.205 -0.406", "H -1.716 3.433 -0.194", "H 1.090 1.495 0.964", "H 1.277 2.609 2.038"], "intermediate 2": ["F -0.241 -0.860 0.253", "Si 0.803 0.116 1.228", "F 1.866 1.092 2.160", "O -0.149 1.450 0.868", "Si -0.073 3.008 1.435", "O 0.437 -0.792 2.570", "Si -0.572 -2.062 2.855", "O -0.908 -2.539 -1.748", "O -0.602 -0.309 -3.015", "O 2.059 -0.304 0.193", "O 1.863 0.073 -2.493", "O -1.794 1.225 -1.353", "H 1.174 3.684 1.007", "H -0.192 3.050 2.911", "H -1.231 3.711 0.833", "H -0.446 -2.396 4.295", "H -1.984 -1.709 2.567", "H -0.193 -3.252 2.054", "H -0.701 -2.108 -0.892", "H -1.819 -2.861 -1.664", "H -0.789 -1.232 -2.621", "H 0.409 -0.151 -2.853", "H -1.093 0.351 -2.393", "H 2.910 0.080 0.453", "H 1.958 -0.105 -1.521", "H 2.438 -0.572 -2.934", "H -1.906 2.143 -1.647", "H -1.223 1.270 -0.548"], "saddle 3": ["F 1.272 -2.547 -0.500", "Si 0.827 -0.915 -0.567", "F 2.290 -0.495 0.039", "O 0.591 -0.959 -2.204", "Si 0.593 -2.089 -3.405", "O 0.449 0.886 -0.654", "Si -0.148 1.688 -1.996", "O -0.436 1.175 3.170", "O -0.403 -1.174 0.511", "O 1.022 2.182 1.301", "O -2.350 0.680 1.203", "O 0.437 -1.446 3.138", "H 1.945 -2.671 -3.580", "H -0.379 -3.170 -3.114", "H 0.194 -1.390 -4.648", "H -0.416 3.067 -1.520", "H 0.841 1.744 -3.094", "H -1.414 1.081 -2.457", "H 0.499 1.797 2.094", "H -0.106 0.252 3.300", "H -1.039 -0.441 0.669", "H 0.124 -1.515 2.207", "H 0.748 1.535 0.323", "H 1.967 2.079 1.501", "H -2.585 1.436 0.642", "H -1.234 1.057 2.609", "H -0.096 -2.087 3.634", "H -3.192 0.239 1.398"], "intermediate 3": ["F -0.372 -2.896 -0.293", "Si -0.148 -1.258 -0.573", "F 1.460 -1.460 -0.746", "O -1.101 -1.222 -1.914", "Si -2.066 -2.256 -2.769", "O 0.188 0.586 -0.996", "Si -0.591 1.463 -2.214", "O 2.070 1.713 0.249", "O -0.699 -0.836 0.913", "O -1.035 1.661 1.864", "O 0.951 -1.342 3.098", "O 1.519 1.303 2.856", "H -3.140 -2.800 -1.904", "H -2.662 -1.467 -3.870", "H -1.264 -3.370 -3.328", "H -2.048 1.460 -1.984", "H -0.058 2.837 -2.065", "H -0.246 0.937 -3.549", "H -0.150 1.718 2.290", "H 2.924 1.319 0.012", "H -0.833 0.123 1.138", "H 1.996 1.696 3.602", "H 0.967 1.047 -0.477", "H -1.058 2.394 1.230", "H 0.342 -1.304 2.325", "H 1.966 1.566 1.227", "H 1.427 0.334 3.050", "H 1.661 -1.946 2.828"], "saddle 4": ["F -0.357 -3.104 -0.169", "Si -0.184 -1.506 -0.487", "F 1.399 -1.545 -0.771", "O -1.124 -1.362 -1.798", "Si -2.137 -2.182 -2.818", "O 0.187 0.688 -1.007", "Si -0.572 1.479 -2.257", "O 2.168 1.799 0.282", "O -0.651 -0.933 0.951", "O -1.042 1.542 1.813", "O 1.035 -1.303 3.174", "O 1.489 1.365 2.885", "H -3.247 -2.785 -2.045", "H -2.665 -1.196 -3.787", "H -1.382 -3.241 -3.527", "H -2.037 1.451 -2.050", "H -0.096 2.885 -2.248", "H -0.238 0.862 -3.562", "H -0.171 1.651 2.261", "H 3.011 1.365 0.077", "H -0.798 0.040 1.130", "H 1.882 1.796 3.658", "H 0.955 1.126 -0.521", "H -1.079 2.253 1.155", "H 0.422 -1.315 2.407", "H 2.023 1.651 1.249", "H 1.438 0.396 3.092", "H 1.771 -1.878 2.914"], "the products' complex": ["F 0.137 -3.669 -1.192", "Si -0.287 -2.185 -0.769", "F -1.857 -2.109 -1.070", "O 0.470 -1.153 -1.710", "Si 1.514 -0.408 -2.745", "O -1.546 1.066 -0.087", "Si -2.546 1.200 -1.395", "O -0.002 -2.017 0.797", "O 0.563 0.645 3.647", "O 2.051 -0.205 1.463", "O -1.491 -0.459 2.171", "O 1.001 1.785 -0.122", "H 2.775 -0.112 -2.031", "H 0.884 0.836 -3.232", "H 1.780 -1.321 -3.881", "H -3.801 0.501 -1.041", "H -1.948 0.591 -2.607", "H -2.845 2.626 -1.690", "H -0.620 -1.438 1.385", "H -0.592 1.368 -0.136", "H 1.221 0.418 2.951", "H 0.560 1.613 3.686", "H 1.500 -0.980 1.220", "H 2.972 -0.504 1.422", "H -1.647 0.179 1.434", "H -0.842 -0.007 2.765", "H 1.135 2.627 0.337", "H 1.461 1.111 0.434"], "saddle 5": ["F 3.495 -1.189 -0.392", "Si 2.004 -0.437 -0.572", "F 2.223 -0.368 -2.198", "O 1.172 -1.740 0.037", "Si -0.068 -2.700 -0.489", "O 0.342 0.402 -0.924", "Si -0.176 1.130 -2.336", "O 2.448 0.800 0.409", "O 0.806 2.970 0.872", "O 0.220 -0.936 2.703", "O -1.003 0.761 1.054", "O -3.459 -0.092 0.548", "H -1.364 -2.208 0.034", "H -0.107 -2.712 -1.971", "H 0.176 -4.068 0.021", "H -0.406 0.119 -3.391", "H -1.455 1.797 -1.997", "H 0.808 2.135 -2.796", "H 0.828 -0.530 3.341", "H 1.834 1.561 0.535", "H 1.069 3.459 1.666", "H -0.005 2.491 1.125", "H 0.794 -1.328 2.018", "H -1.943 0.456 0.883", "H -0.342 0.564 0.047", "H -0.618 0.170 1.764", "H -3.905 0.456 -0.119", "H -3.368 -0.964 0.129"]}, "run_times": ["search by a learned potential (OrbMol-v2) plus a model of solvation (28 atoms): 777 s on 32 vCPUs (AMD EPYC).", "convergence of saddles, with the descents to their ends, by B3LYP-D4 in C-PCM water, in PySCF, 6 runs (28 atoms): 421 to 751 s each on 8 vCPUs (AMD EPYC).", "relaxation of the lowest candidates by B3LYP-D4 in C-PCM water, in PySCF, 5 runs (28 atoms): 344 to 587 s each on 8 vCPUs (AMD EPYC).", "vibrations by B3LYP-D4 in C-PCM water, in PySCF, 10 runs (28 atoms): 523 to 781 s each on 32 vCPUs (AMD EPYC, Intel Xeon).", "search by a learned potential (OrbMol-v2) plus a model of solvation, 2 runs (13 to 15 atoms): 125 to 538 s each on 16 vCPUs (AMD EPYC).", "relaxation of the lowest candidates by B3LYP-D4 in C-PCM water, in PySCF, 5 runs (3 to 15 atoms): 17 to 294 s each on 4 vCPUs (AMD EPYC).", "vibrations by B3LYP-D4 in C-PCM water, in PySCF (13 atoms): 110 s on 16 vCPUs (Intel Xeon).", "vibrations by B3LYP-D4 in C-PCM water, in PySCF, 4 runs (3 to 15 atoms): 7 to 242 s each on 4 vCPUs (AMD EPYC, Intel Xeon).", "search by a learned potential (OrbMol-v2) plus a model of solvation, 3 runs (3 to 10 atoms): 10 to 237 s each on 4 vCPUs (AMD EPYC, Intel Xeon).", "def2-TZVPD single points in PySCF, in four functionals in SMD water, and in ωB97M-V also in C-PCM and a vacuum, 10 runs (28 atoms): 465 to 640 s each on 8 vCPUs (AMD EPYC).", "def2-TZVPD single points in PySCF, in four functionals in SMD water, and in ωB97M-V also in C-PCM and a vacuum, 5 runs (3 to 15 atoms): 18 to 161 s each on 4 vCPUs (AMD EPYC, Intel Xeon)."]}